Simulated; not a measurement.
{"formula": "NaCl", "space_group": "Fm-3m", "property": "the elastic constants, and the bulk, shear and Young's moduli", "method": {"name": "small strains, starting from the crystal as relaxed in r²SCAN+D4", "program": "our DFT code", "run_in": "r²SCAN+D4", "as_run": ["Our DFT code strained the relaxed crystal, in r²SCAN+D4."], "in_general": "The cell is strained slightly along each independent direction, its atoms are relaxed, and the elastic constants are read from the stresses, in the ground state's own method and magnetic order. The moduli are Hill's means for a dense polycrystal at 0 K. They say how a perfect crystal gives at first, and nothing of when it yields or breaks. Our DFT code, VASP or ABINIT gives the forces and stresses, and our own scripts fit the constants to them. Outside our DFT code they also relax the atoms, and they correct VASP's stress for its cutoff."}, "notes": ["Our DFT code strained the relaxed crystal, in r²SCAN+D4."], "structure": {"cell": {"a": 5.589}, "sites": [["Na", "4a", 0, 0, 0], ["Cl", "4b", 0.5, 0.5, 0.5]], "relaxed_in": "r²SCAN+D4", "starting_structure": "a measured one from the Crystallography Open Database"}, "values": {"bulk_modulus_in_GPa": 28, "shear_modulus_in_GPa": 18, "Young's_modulus_in_GPa": 44}, "notes_on_the_results": {"notes": ["Elastic constants in GPa (atoms relaxed under strains of about 1%): C₁₁ = 61.7, C₁₂ = 11.5, C₄₄ = 13.8.", "A polycrystal, by Hill's mean: bulk modulus 28.2 GPa, shear modulus 17.6 GPa, Young's modulus 43.6 GPa, Poisson's ratio 0.24.", "A scan of these strained cells with the program dftd4 found no sharp step in D4."]}, "run_times": {"this_calculation": ["Our DFT code, r²SCAN+D4 relaxation in a fixed cell for the elastic constants, 3 runs (2 atoms, 432 k-points, 1 step): 2 s each on 4 vCPUs (Intel Xeon), summing to 6 s.", "dftd4, D4 dispersion coefficients under strain (2 atoms): 1 s on 4 vCPUs (AMD EPYC).", "Together these used 28 vCPU-seconds."]}}